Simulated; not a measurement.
{"formula": "PbO", "space_group": "Pbcm", "property": "point defect", "of": {"defect": "S on O's site"}, "method": {"name": "r²SCAN+rVV10 supercell at one k-point, searched from several starting structures in PBEsol, corrected for its size, and set against HSE06's band edges", "program": "VASP 6.6.1, with our DFT code for the band edges and the permittivity, and pydefect 0.10.1 for the correction", "known_error": "This sort of defect wasn't checked systematically, but donors' levels deeper than 0.1 eV were 0.4 eV from measured ones on average, and anion vacancies' 0.6 eV; formation energies were 0.5 eV off for Schottky and Frenkel pairs, nearly all in halides, and a like calculation of neutral oxygen vacancies was 0.8 eV off."}, "notes": ["Charges from +4 to −2 were calculated, in a supercell of 64 atoms whose images lie 11.1 Å apart. There, at one mean-value k-point, away from Γ, VASP relaxed 21 defect structures with PBEsol, and then, with r²SCAN+rVV10, the best at each charge that the defect held. A relaxation stops, often at its first step in the second functional, once it is predicted to gain under 4 meV more in the first or 8 meV in the second, and that gain is counted. One that runs out of steps may have up to 50 meV left. The size correction (after Kumagai and Oba) uses a static permittivity of 9 to over 200 by axis.", "The remaining notes are on the crystal's structure and ground state.", "The gap in r²SCAN+rVV10 is typically 20 to 30% too narrow, by our tests.", "With spin–orbit coupling a gap in r²SCAN+rVV10 is usually too narrow, so it needn't be nearer the real one than the gap without."], "values": {"host_band_gap_eV": 2.96, "stable_charges": [4, 2, 0], "further_charges_may_be_stable": true, "transition_levels": [{"charges": "+4/+2", "above_valence_band_eV": 0.45, "below_conduction_band_eV": 2.51}, {"charges": "+2/0", "above_valence_band_eV": 0.88, "below_conduction_band_eV": 2.08}], "formation_energy_with_fermi_level_at_valence_band_top_eV": {"+4": -1.59, "+3": -0.99, "+2": -0.69, "0": 1.06, "-2": 7.93}, "formation_energy_with_fermi_level_in_mid_gap_eV": 1.06, "growth_for_these_energies": {"favours_the_defect": "most", "chemical_potentials_from_elements_at_0_K_eV": {"S": -0.97, "O": -2.16}, "in_equilibrium_with": ["solid PbS from the Materials Project"]}}, "structure": {"cell": {"a": 5.93, "b": 5.509, "c": 4.706}, "sites": [["Pb", "4d", 0.2298, 0.0109, 0.25], ["O", "4d", 0.1329, 0.407, 0.25]], "relaxed_in": "r²SCAN+rVV10", "starting_structure": "a measured one from the Crystallography Open Database"}, "ground_state": {"method": "r²SCAN+rVV10", "program": "our DFT code", "energy_above_hull_meV_per_atom": 0, "magnetic_order": "none"}, "notes_on_the_results": {"notes": ["Aligned by the mean electrostatic potential, HSE06's valence-band top lies 0.39 eV below r²SCAN+rVV10's, and its conduction-band bottom 0.15 eV above r²SCAN+rVV10's, whose gap is 2.42 eV with the supercell's settings. These values leave out spin–orbit coupling, which narrows the ground state's gap by 0.12 eV. Unless it is said below, a deep level stays put while those edges move, so its depth changes by that edge's shift.", "The level (+4/+2) takes more than one electron at once (negative U), and there the charge +3 lies 0.15 eV higher. The level (+2/0) takes more than one electron at once (negative U), and there the charge +1 lies 0.21 eV higher with its hole self-trapped (and its self-interaction taken out). No negative state was found to be stable in the gap (though the crossing (0/−2) lies only 0.48 eV inside the conduction band).", "At a charge of 0, it has 5 Pb at 2.64 to 3.10 Å and 2 O at 3.15 Å, where O had 4 Pb at 2.23 to 2.46 Å and 2 O at 2.92 Å, and lies 0.6 Å off the site. At a charge of +2, it has 1 O at 1.71 Å, where O had 4 Pb at 2.23 to 2.46 Å (of which 4 Pb are now 2.63 to 3.05 Å away), and lies 0.6 Å off the site, and one O atom has moved 0.7 Å towards the defect's site. At a charge of +4, it has 1 O at 1.62 Å, where O had 4 Pb at 2.23 to 2.46 Å (of which 4 Pb are now 2.90 to 3.73 Å away), and lies 1.5 Å off the site, and one O atom has moved 1.6 Å off its site.", "The following capture's numbers are only for information, and aren't settled, since one of its two states is never stable. At a charge of +1 the defect can capture an electron from the conduction-band bottom, which frees 2.29 eV. The atoms then move, by 4.5 amu^½ Å in mass-weighted distance, and give 0.69 eV to phonons, so the emission peaks at 1.60 eV. Of that relaxation, 0.25 eV is the correction for the cell's size, mostly for the ions' polarisation beyond it. The motion and its forces are only those within the cell. By the forces that set off that motion, the phonons' mean energy is 41 meV, and so the Huang–Rhys factor is 17. That makes the band 0.40 eV wide at half its height in the cold, and 0.49 eV at 300 K. The two states' parabolas cross 0.93 eV up, which is the classical barrier to capture without light. Any error in HSE06's gap passes into these energies. This capture is at the level (+1/0), 0.66 eV above the valence-band top and 2.29 eV below the conduction-band bottom. That isn't among the levels above, since the state at a charge of +1 misses being stable by 0.21 eV where it comes nearest. In that state the hole traps itself. 25% of its orbital is on one Pb, with 12% on one S and 35% in all on three O nearby. The Pb's 4 bonds to O, of 2.29 to 2.46 Å, shorten by 0.09 Å.", "With the Fermi level at the valence-band top, the formation energy is 0.40 eV at a charge of +1. By these runs that charge is never stable.", "O₂ is taken as no richer than at 1000 K and 1 bar, and all else is at 0 K. With the Fermi level less than 0.40 eV above the valence-band top its energy is below zero, so it would form until it had pushed the Fermi level back.", "At a charge of −2, where it isn't stable, the last carriers may be the band's own, which only so small a cell holds near the defect. No charge more positive than +4 was calculated, though it may reach one, so a level may be missing, and the formation energy too high. An electron that might trap itself beside it wasn't sought. Only the nearest neighbours are listed, so longer bonds may be left out. In such a compound of Pb, HSE06's gap may be too wide as well as too narrow, and the levels' depths err with it. The edges' error also passes into the formation energies of charged states, and of those with a shallow or localised carrier."]}, "run_times": {"this_property": ["Our DFT code, r²SCAN single point, 2 runs (8 atoms): 4 s (240 k-points) and 5 s (72 k-points) on 4 vCPUs (AMD EPYC 9R45).", "Our DFT code, r²SCAN single point with band energies, 5 runs (8 atoms): from 4 s (72 k-points, bands at 15 k-points) to 12 s (72 k-points, bands at 49 k-points) on 4 vCPUs, summing to 36 s.", "Our DFT code, HSE06 single point with band energies (8 atoms, 64 k-points, bands at 5 k-points): 53 s on 16 vCPUs (AMD EPYC).", "Our DFT code, r²SCAN DFPT Γ-point phonons, permittivity and Born charges with their ground state (8 atoms, 96 k-points, further k-points of its own for the field's response): 20 s on 16 vCPUs (AMD EPYC).", "Our DFT code, r²SCAN DFPT Γ-point phonons with their ground state (8 atoms, 384 k-points): 33 s on 16 vCPUs (AMD EPYC).", "pydefect, finite-size charge corrections, 30 runs: 3 to 8 s each on 4 vCPUs (AMD EPYC), summing to 1.9 min.", "Its runs, timed or not, include those on the perfect crystal, and any on an element, but not those behind its hull of competing phases."]}}